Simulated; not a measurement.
{"property": "binding energies and charge levels of a defect pair", "host": "wurtzite GaN", "formula": "GaN", "space_group": "P6_3mc", "defect": "Ge on a site of Ga next to S on a site of N", "symbol": "Ge_Ga–S_N", "method": "The defects' values and the gaps are calculated by DFT, and not measured. The main ones are the hybrid HSE06's, with r²SCAN's beside them where those were obtained. The program is the DFT code, a plane-wave PAW code, at 420 eV, with one mean-value k-point in each supercell. In every functional the cell is held at r²SCAN's lattice, and the host's sites and the distances between them are r²SCAN's. At each charge r²SCAN relaxed many starts in the small cell (sites, bonds made or broken, spins and random moves), and the best of those in the main cell. HSE06 then relaxed the best few at the charges that might be stable, with further starts where a carrier might settle on one atom. Charged cells have Kumagai and Oba's correction (Phys. Rev. B 89, 195205), by our own code, with the static permittivity. Band edges are the perfect crystal's in the same functional, a hybrid's from a coarse mesh plus r²SCAN's change to a fine one, and they aren't shifted to the measured gap. As a check of the size, r²SCAN's lowest structures were relaxed again in the large cell. There is no spin–orbit coupling, dispersion term or vibrational energy. Each run's spin is collinear and fixed. Open shells with no net spin were tried only on dangling bonds in a covalent crystal, or where some moments had turned over by themselves. Holes on separate anions were mostly tried only with parallel spins, so their net spin is undecided.", "known_error": "Against 60 measured levels of pairs, most of them in Si and none a deep one in an oxide, this method's HSE06 missed by 0.09 eV on average and by at most 0.42, so close levels or spins may be in the wrong order, and 14 of the 60 came out metastable or at or beyond a band's edge. Against 18 measured binding energies HSE06 missed by 0.21 eV on average and by at most 0.74, nearly always binding too strongly. Other functionals' values weren't checked against measurements. Levels in wide-gap oxides and nitrides are probably less sure, since they move with the share of exact exchange. The large cell moved about 95% of r²SCAN's levels and bindings by 0.09 eV or less, though it tends to move a layered host's further. Searching 61 defects again, with three times the random moves, found a lower state in HSE06 for 5 of them, by 0.2 to 0.5 eV, and at 7 of 183 stable charges.", "definitions": "The two parts are nearest neighbours of their kinds of site, and an interstitial lies beside its partner or on an atom beside it. A binding energy is the separate parts' energy less the pair's, so it's positive where they attract. At a fixed charge the parts share it in the cheapest way that their counted states allow, which may leave a hole (h⁺) or an electron (e⁻) to the crystal. At a given Fermi level each has its own stable charge, and electrons come and go at that level. A neutral defect is the lowest of its neutral state and its charged ones with their carriers given to the crystal, at the band's edge or self-trapped. Each charge has the lowest sites, shape and spin that were found for it, so a level may join states on unlike sites. Levels are thermodynamic. Stable charges, structures and unlabelled values are HSE06's. A level at or just beyond an edge is of a localised state, and may lie inside the real gap, above all where HSE06's is too narrow. Another functional's values are for the same charges, from its own valence band, and may lie outside its own gap. They're left out where no such state was obtained in it, or its lowest isn't counted. A state isn't counted if a carrier has over 30% of its weight spread on the far half of the atoms, so shallow, hydrogen-like levels are missing, and such a donor or acceptor shows as charged across the gap. Nor is one in which the host breaks down at an extreme charge, by joining its anions with more holes than the parts bring or by further atoms leaving their sites, though most that have a milder charge's shape do count, as do most pairs with v_O at +2. Such states weren't searched in full. A state's energy is its cell's less the perfect cell's, with its electrons exchanged at the valence band's top and no reservoir for its atoms. Its nearest atoms are in Å from its middle. An atom's moment is the spin in its share of the cell, which can be a neighbour's dangling bond's. A small v is a vacancy.", "notes_with_values_in_HSE06_unless_they_name_another_method": [], "band_gap_eV": {"HSE06": 3.2, "r2SCAN": 2.35}, "binding_energies": {"at_fixed_charge": [{"reaction": "Ge_Ga(+1) + S_N(+1) → Ge_Ga–S_N(+2)", "binding_eV": {"HSE06": -0.75, "r2SCAN": -0.74, "r2SCAN_in_the_large_cell": -0.73}}], "by_fermi_level_in_HSE06": [{"fermi_level": "the valence band's top", "reaction": "Ge_Ga(+1) + S_N(+1) → Ge_Ga–S_N(+2)", "binding_eV": {"HSE06": -0.75}}, {"fermi_level": "mid-gap", "reaction": "Ge_Ga(+1) + S_N(+1) → Ge_Ga–S_N(+2)", "binding_eV": {"HSE06": -0.75}}, {"fermi_level": "the conduction band's bottom", "reaction": "Ge_Ga(+1) + S_N(+1) → Ge_Ga–S_N(+2)", "binding_eV": {"HSE06": -0.75}}], "between_neutral_defects_in_HSE06": {"binding_eV": {"HSE06": -0.75}, "with_their_carriers_in_the_crystal": ["Ge_Ga–S_N(+2)", "Ge_Ga(+1)", "S_N(+1)"]}, "further_apart_in_r2SCAN": {"charge": 2, "about": "Some pairings beyond nearest neighbours, on the nearest pair's kinds of site, each relaxed once at its spin, with no search. A negative energy means that it's bound more strongly.", "pairings": [{"sites_apart_Å": 3.23, "energy_above_the_nearest_pair_eV": {"r2SCAN": -0.22}}, {"sites_apart_Å": 3.73, "energy_above_the_nearest_pair_eV": {"r2SCAN": -0.34}}, {"sites_apart_Å": 3.74, "energy_above_the_nearest_pair_eV": {"r2SCAN": -0.36}}, {"sites_apart_Å": 4.54, "energy_above_the_nearest_pair_eV": {"r2SCAN": -0.42}}]}}, "stable_charges_in_HSE06": [2], "charge_transition_levels": [], "levels_at_or_just_beyond_an_edge_in_HSE06": [{"transition": "(+2/0)", "above_valence_band_eV": {"HSE06": 3.2, "r2SCAN": 2.58, "r2SCAN_in_the_large_cell": 2.58}, "below_conduction_band_in_HSE06_eV": 0.0}], "parts_alone": {"Ge_Ga": {"stable_charges_in_HSE06": [1], "charge_transition_levels": []}, "S_N": {"stable_charges_in_HSE06": [1], "charge_transition_levels": []}}, "states": [{"method": "HSE06", "charge": 2, "stable_for_fermi_levels_eV": [0.0, 3.2], "net_spin_μB": 0, "structure": "One S lies on a 4-fold site of N, with 1 Ge at 2.23 Å and 3 Ga at 2.28 Å. One Ge lies 0.31 Å from a 4-fold site of Ga, with 3 N at 1.84 Å and 1 S at 2.23 Å. Those two atoms are 2.23 Å apart.", "energy_eV": {"HSE06": -1032.675}, "of_which_Kumagai_Oba_correction_eV": 0.826, "nearest_atoms": ["S 0.00 0.00 1.11", "Ge 0.00 0.00 -1.11", "N 1.56 0.90 -1.49", "N 0.00 -1.81 -1.49", "N -1.57 0.90 -1.49", "Ga 1.86 1.07 1.90", "Ga -1.86 1.07 1.90", "Ga 0.00 -2.14 1.90"]}, {"method": "HSE06", "charge": 1, "stable_for_fermi_levels_eV": null, "net_spin_μB": 1, "structure": "One S lies on a 4-fold site of N, with 3 Ga at 2.27 to 2.29 Å and 1 Ge at 2.37 Å. One Ge lies 0.59 Å from a 4-fold site of Ga, with 3 N at 1.91 to 1.92 Å and 1 S at 2.37 Å. Those two atoms are 2.37 Å apart. Its largest moments, in μB, are 0.32 on Ge, 0.12 on N, 0.12 on N and 0.10 on N.", "energy_eV": {"HSE06": -1029.427}, "of_which_Kumagai_Oba_correction_eV": 0.251}, {"method": "HSE06", "charge": 0, "stable_for_fermi_levels_eV": null, "net_spin_μB": 0, "structure": "One S lies on a 4-fold site of N, with 3 Ga at 2.26 to 2.27 Å and 1 Ge at 2.56 Å. One Ge lies 0.84 Å from a 4-fold site of Ga, with 3 N at 1.98 Å, 2 Ga at 2.55 Å and 1 S at 2.56 Å. Those two atoms are 2.56 Å apart.", "energy_eV": {"HSE06": -1026.276}, "of_which_Kumagai_Oba_correction_eV": 0}], "search": {"charges_tried": [-2, -1, 0, 1, 2, 3, 4], "r2SCAN_relaxations_in_the_small_cell": 352, "r2SCAN_relaxations_in_the_main_cell": 26, "HSE06_relaxations": 5}, "host_crystal": {"lattice": "relaxed in r²SCAN", "primitive_cell_Å": ["3.1830 0.0000 0.0000", "-1.5915 2.7566 0.0000", "0.0000 0.0000 5.1833"], "atoms_Å": ["Ga 0.0000 1.8377 0.0001", "Ga 1.5915 0.9189 2.5917", "N 0.0000 1.8377 1.9530", "N 1.5915 0.9189 4.5447"], "static_permittivity_in_r2SCAN_xx_yy_zz": [9.6, 9.6, 10.6], "supercells": {"small": {"atoms": 72, "nearest_image_Å": 9.9}, "main": {"atoms": 156, "nearest_image_Å": 12.6, "matrix": [[3, -1, 1], [-2, -3, 2], [1, -2, -2]], "k_point": [0.23, 0.27, 0.25]}, "large": {"atoms": 312, "nearest_image_Å": 16.4}}}, "run_times": ["search of many r²SCAN relaxations, four at a time, in the small cell, 11 runs (72 atoms): 372 to 1,642 s each on 16 vCPUs (AMD EPYC, Intel Xeon).", "r²SCAN relaxation, in the main cell, 32 runs: 49 to 387 s each on 8 vCPUs (AMD EPYC, Intel Xeon).", "HSE06 band edges, in the primitive cell (4 atoms): 11 s on 32 vCPUs (AMD EPYC).", "r²SCAN band edges, in the primitive cell, 2 runs (4 atoms): 6 to 9 s each on 32 vCPUs (AMD EPYC).", "HSE06 relaxation, in the main cell, 6 runs: 6 to 13 s each on one H100.", "r²SCAN relaxation, in the large cell: 58 s on 32 vCPUs (AMD EPYC).", "r²SCAN relaxation, in the large cell, 2 runs: 6 s each on one H100."]}